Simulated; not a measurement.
{"formula": "Hf2RhGa2", "space_group": "P4/mbm", "property": "orbital make-up of the electronic states", "method": {"name": "r²SCAN, with Löwdin's projections of the states", "program": "our DFT code", "known_error": "In our tests on 61 crystals, our DFT code and VASP agreed within 0.05 eV on a centre and 1 point on a share nine times in ten, but another choice of orbitals often changes a share by 10 to 60% of itself, and typically moves a centre by 0.1 eV, or by 0.3 for an early metal's d and 0.7 for a metal's p."}, "notes": ["Our DFT code projects the states on free atoms' orbitals, made orthogonal by Löwdin's method, and our own script averages over energy, so counts and shares are approximate.", "A shell's centre is the mean energy of the middle 80% of its filled states, over all its element's atoms, and its marks are the means around their 10% and 90% points. Its count includes its share of the bonds, so a formally empty shell has one too.", "Energies are from the Fermi level, and states are counted down to −12 eV, or −17 for Hf 5d, Ga 4s and Ga 4p. A shell may have gaps between its marks, so its centre is a mean and needn't be a level. Weight in a distant band can pull a mark far out, and the centre too.", "Densities of states are of both spins, and are converged to about 5%, except beside narrow peaks and in dips. Those at the Fermi level are averaged over about 0.1 eV, so beside a steep edge they take in its tail.", "The rest of the states lies in shells that aren't named, such as most elements' outer s, or in no orbital, as between the atoms. Most metals' empty p shells aren't projected on, so their neighbours' counts and shares take in part of that weight.", "These states are calculated without spin–orbit coupling, which would split Hf 5d."], "values": {"filled_shells": {"Hf 5d": {"electrons_per_atom": 3.0, "centre_eV": -2.31, "lower_mark_eV": -6.2, "upper_mark_eV": -0.5}, "Rh 4d": {"electrons_per_atom": 8.2, "centre_eV": -2.56, "lower_mark_eV": -4.1, "upper_mark_eV": -1.2}, "Ga 4s": {"electrons_per_atom": 1.0, "centre_eV": -7.22, "lower_mark_eV": -9.4, "upper_mark_eV": -3.2}, "Ga 4p": {"electrons_per_atom": 2.4, "centre_eV": -3.04, "lower_mark_eV": -6.8, "upper_mark_eV": -0.9}}, "states_at_the_fermi_level_per_eV_per_atom": 0.42, "mean_states_per_eV_per_atom_in_ranges_from_the_fermi_level": {"−1.5 to 0 eV": 0.65, "−0.3 to 0 eV": 0.42, "0 to 0.3 eV": 0.48, "0 to 1.5 eV": 0.49}, "shares_at_the_fermi_level_percent": {"Hf 5d": 59, "Rh 4d": 19, "Ga 4p": 13, "Ga 4s": 1, "the rest": 7}, "states_at_the_fermi_level_per_eV_per_atom_of_its_element": {"Hf 5d": 0.62, "Rh 4d": 0.41, "Ga 4s": 0.015, "Ga 4p": 0.14}}, "structure": {"cell": {"a": 6.545, "c": 3.996}, "sites": [["Hf", "4g", 0.172, 0.672, 0], ["Rh", "2b", 0, 0, 0.5], ["Ga", "4h", 0.366, 0.866, 0.5]], "relaxed_in": "r²SCAN", "starting_structure": "a calculated one from the Alexandria database"}, "ground_state": {"method": "r²SCAN", "program": "our DFT code", "energy_above_hull_meV_per_atom": 32, "magnetic_order": "none"}, "notes_on_the_results": {"notes": ["Within 1.5 eV of the Fermi level the density of states, per eV and atom and averaged over about 0.1 eV, is highest (1.01) at the lower end of that range. Within 1.5 eV of the Fermi level it is lowest (0.32) at +0.90 eV."]}, "run_times": {"this_property": ["Our DFT code, r²SCAN single point with density of states (10 atoms, 324 k-points, 1,700-point k-mesh for the density of states): 45 s on 16 vCPUs (Intel Xeon)."]}}